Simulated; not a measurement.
{"material": "amorphous La₂Hf₂O₇", "defect": "interstitial H", "method": "These results are calculated by density functional theory, in the hybrid HSE06 unless a key names another functional. The film is modelled by 6 periodic cells, with no surface, which were chosen from 8 for a low energy and a wide gap. First the learned potential PET-MAD-S 1.6 quenched them from the melt at about 80 K/ps, with springs to keep hot anions from pairing. r²SCAN then aged each by keeping whichever of over 100 local disturbances lowered it, and r²SCAN+rVV10 relaxed it to zero stress. Plain r²SCAN then relaxed its atoms once more. Each site is a random hollow of a cell. The film only relaxes about the defect, and isn't melted or annealed with it, so an impurity that was there during growth may be bonded otherwise. The search can move the defect by a bond or more, and to another place at each charge. Our plane-wave PAW DFT code relaxed each charge at fixed volume and spin, first in r²SCAN (500 eV) from distorted starts and from the neighbouring charges' structures, and then in HSE06 (450 eV) from the best of those, at Γ. Spin–orbit coupling and zero-point motion are left out. Charged cells have Kumagai and Oba's correction, and vertical levels that of Gake et al., both in our own code, with the film's dielectric constants from perturbation theory in r²SCAN, at Γ in one to three of its cells.", "known_error": "In our tests, mostly on vacancies, H and main-group guests in oxides and nitrides, a site's thermodynamic level in HSE06 moved by 0.05 eV in VASP at the same structures (root mean square), by 0.2 in a cell four times as large, and by 0.2 with 60% more starts, which moved a mean of six sites by 0.1. Most hardly moved, and a few by 1 eV or more. Those starts moved HSE06's vertical levels by 0.4 eV, and formation energies in both HSE06 and r²SCAN by 0.2, apart from two sites in Si₃N₄. Where we compared them, HSE06's gaps of such cells lay from about 1.5 eV under measured ones (SiO₂ and AlN) to about 1 over (Nb₂O₅), so whether a level near an edge is in a real film's gap isn't settled.", "check_against_measurements": "In HSE06, eleven vertical levels in amorphous oxides were 0.9 eV from measured absorption, photoemission and detrapping energies (root mean square), which misses our bar of 0.6, though an absorption also has the attraction that these leave out. The error in a change was 1.2 eV, against 2.1 for predicting none. HSE06's thermodynamic levels in two silicate glasses failed against redox potentials in melts: under 80% of pairs were in order, and changes were worse than predicting none. A melt compensates each charge and these cells don't, and the errors follow the defect's charge, by about 1 eV for each unit.", "definitions": "A level is the Fermi level at which two relaxed charges are equal in energy, whatever barrier lies between them. A vertical level keeps the atoms of its first charge, and has no attraction between electron and hole. Each method's edges are its own highest filled and lowest empty levels of the same cell with nothing added. They can be tail states, and they and the film's own traps can lie on the miscoordinated atoms that a fast quench leaves. U is the level at which a charge gains an electron less that at which it loses one. It is given only at sites where every carrier is on or beside the defect, so its mean needn't be the difference of the mean levels. A carrier counts as spread if under about half of it lies in a sphere of 15 atoms' volume. So small a cell can't hold a shallow, hydrogen-like state. A state with no unpaired electron is spin-restricted. Each method has its own state of each charge, which is the lowest that it found, except that one with a spread carrier has to be 0.7 eV lower to count, and one with a carrier trapped elsewhere 0.5 eV. Charges that weren't tried can be lower, as the film itself can trap further carriers. A bond is any contact within 0.45 Å of the covalent radii's sum that no third atom bridges at over 80°. Formation energies have the Fermi level at the method's own valence edge, and exchange atoms with H₂ molecules. They leave out what the glass itself gained, where undoing the defect shows a gain. An atom's spin or share is that in its Voronoi cell.", "charges_tried": ["+1", "0", "−1"], "site": "3 of 6", "place_angstrom": [5.69, 2.57, 10.97], "the_host_cells_atoms_by_number_of_bonds_in_r2scan": {"Hf": {"5": 3, "6": 16, "7": 1}, "La": {"5": 1, "6": 3, "7": 7, "8": 8, "9": 1}, "O": {"3": 20, "4": 47, "5": 3}}, "structure_before_relaxing_made_from_the_r2scan_host": {"lattice_angstrom": [[11.878, 0.213, 0.035], [0.215, 11.761, 0.107], [0.031, 0.102, 11.601]], "positions_angstrom": {"Hf1": [8.32, 0.22, 1.72], "Hf2": [8.9, 5.42, 9.93], "Hf3": [9.6, 3.2, 1.26], "Hf4": [8.86, 8.99, 3.37], "Hf5": [3.09, 10.81, 6.84], "Hf6": [11.25, 7.83, 5.2], "Hf7": [8.63, 0.11, 5.78], "Hf8": [8.34, 3.37, 7.38], "Hf9": [8.2, 1.29, 10.08], "Hf10": [3.01, 11.13, 1.53], "Hf11": [10.87, 5.51, 7.36], "Hf12": [6.69, 7.65, 9.82], "Hf13": [4.72, 1.98, 1.8], "Hf14": [6.96, 2.97, 3.93], "Hf15": [0.87, 2.73, 1.65], "Hf16": [2.46, 3.64, 7.59], "Hf17": [12.36, 8.85, 8.2], "Hf18": [5.81, 8.55, 2.03], "Hf19": [3.46, 4.99, 1.31], "Hf20": [4.3, 4.86, 4.51], "La21": [11.92, 11.23, 11.11], "La22": [5.7, 1.19, 7.35], "La23": [5.98, 11.13, 4.28], "La24": [7.05, 5.65, 1.49], "La25": [11.6, 6.52, 1.8], "La26": [3.09, 8.28, 11.35], "La27": [5.18, 4.05, 9.68], "La28": [0.02, 12.08, 7.2], "La29": [9.1, 9.24, 11.42], "La30": [11.3, 2.83, 9.51], "La31": [7.27, 6.34, 5.54], "La32": [2.79, 1.07, 9.82], "La33": [2.66, 8.25, 4.17], "La34": [1.42, 5.57, 10.1], "La35": [-1.32, 3.19, 4.52], "La36": [8.71, 8.99, 7.62], "La37": [4.11, 7.35, 7.68], "La38": [5.72, 10.82, 10.55], "La39": [2.62, 1.7, 4.64], "La40": [11.44, -0.19, 3.33], "O41": [7.03, 1.4, 5.2], "O42": [1.76, 3.27, 9.64], "O43": [10.84, 7.6, 7.4], "O44": [2.39, 10.52, -0.37], "O45": [8.33, 1.93, 0.34], "O46": [7.36, 10.03, 2.22], "O47": [9.73, 1.57, 2.54], "O48": [10.02, 0.65, 9.77], "O49": [0.94, 5.0, 7.61], "O50": [10.21, 10.87, 1.39], "O51": [0.65, 0.71, 9.46], "O52": [1.02, 7.27, 0.22], "O53": [3.57, 5.73, 11.05], "O54": [6.6, 7.38, 7.77], "O55": [8.24, 3.83, 5.38], "O56": [6.61, 1.35, 2.47], "O57": [8.28, 1.33, 7.6], "O58": [9.63, 7.95, 1.83], "O59": [4.84, 8.41, 9.79], "O60": [9.13, 5.0, 0.32], "O61": [3.68, 9.11, 6.22], "O62": [1.93, 9.9, 2.62], "O63": [4.82, 9.22, 3.61], "O64": [3.64, 5.18, 8.39], "O65": [3.09, 3.83, 5.69], "O66": [1.45, 10.37, 8.0], "O67": [6.83, 5.65, 10.36], "O68": [10.8, 9.4, 4.0], "O69": [7.43, 9.58, 9.54], "O70": [8.7, 3.3, 9.53], "O71": [5.19, 3.88, 1.0], "O72": [4.59, 9.8, 0.91], "O73": [10.36, 1.11, 5.24], "O74": [10.9, 5.29, 9.55], "O75": [10.77, 5.75, 5.37], "O76": [11.31, 2.68, 0.22], "O77": [8.23, 3.85, 2.61], "O78": [10.13, 10.65, 6.89], "O79": [1.21, 0.68, 1.27], "O80": [7.32, 10.61, 6.35], "O81": [3.87, 0.41, 2.86], "O82": [4.89, 2.86, 3.86], "O83": [4.78, 6.4, 5.62], "O84": [0.61, 7.05, 3.71], "O85": [8.97, 8.03, 5.23], "O86": [11.13, 9.45, 9.7], "O87": [3.12, 5.68, 3.22], "O88": [3.99, 2.48, 8.36], "O89": [1.44, 4.62, 0.89], "O90": [6.41, 3.6, 7.66], "O91": [7.94, 11.42, 11.49], "O92": [1.64, 11.42, 5.45], "O93": [8.78, 5.41, 7.77], "O94": [8.81, 7.41, 9.81], "O95": [6.26, 4.95, 3.9], "O96": [1.96, 7.69, 9.03], "O97": [2.93, 2.95, 2.04], "O98": [4.73, 6.87, 1.54], "O99": [4.23, 11.32, 8.5], "O100": [11.12, 4.16, 2.37], "O101": [0.59, 2.06, 3.55], "O102": [10.52, 3.43, 7.15], "O103": [0.98, 8.34, 6.09], "O104": [6.22, 1.19, 9.64], "O105": [4.39, 12.73, 11.95], "O106": [6.98, 8.09, 11.87], "O107": [1.58, 1.91, 6.97], "O108": [7.24, 7.52, 3.21], "O109": [8.74, 11.14, 3.92], "O110": [4.19, 0.26, 5.72], "H111": [5.69, 2.57, 10.97]}}, "gap_in_hse06_ev": 5.34, "gap_in_r2scan_ev": 4.25, "levels": [{"charges": "+1/0", "above_valence_edge_in_hse06_ev": 4.83, "below_conduction_edge_in_hse06_ev": 0.51, "above_valence_edge_in_r2scan_ev": 3.96}, {"charges": "0/−1", "above_valence_edge_in_hse06_ev": 1.92, "below_conduction_edge_in_hse06_ev": 3.43, "above_valence_edge_in_r2scan_ev": 1.16}, {"charges": "+1/−1", "above_valence_edge_in_hse06_ev": 3.37, "below_conduction_edge_in_hse06_ev": 1.97, "above_valence_edge_in_r2scan_ev": 2.56}], "vertical_levels": [{"from_charge": "0", "to_charge": "+1", "above_valence_edge_in_hse06_ev": 3.2, "below_conduction_edge_in_hse06_ev": 2.14}, {"from_charge": "−1", "to_charge": "0", "above_valence_edge_in_hse06_ev": 0.11, "below_conduction_edge_in_hse06_ev": 5.23}], "u_by_charge_in_hse06_ev": {"0": -2.91}, "states_in_hse06": [{"charge": "+1", "unpaired_electrons": 0, "carriers": "on or beside the defect", "lowest_of_the_charges_tried_at_fermi_levels": "below 3.37 eV", "formation_energy_in_hse06_ev": -3.1, "formation_energy_in_r2scan_ev": -2.25, "correction_included_in_hse06_ev": 0.09, "bonds_of_the_added_H": "O at 0.99, La at 2.62 Å", "unpaired_electrons_tried_in_either_method": [0], "starts": {"HSE06": 1, "r²SCAN": 24}, "largest_force_ev_per_angstrom": 0.031, "relaxed_positions_of_atoms_that_moved_over_0.15_angstrom": {"Hf12": [6.7, 7.66, 9.98], "La31": [7.34, 6.32, 5.26], "O54": [6.74, 7.2, 7.8], "O83": [4.93, 6.3, 5.66], "O107": [1.37, 2.06, 6.84], "H111": [7.37, 6.43, 7.87]}}, {"charge": "0", "unpaired_electrons": 1, "carriers": "on or beside the defect", "formation_energy_in_hse06_ev": 1.73, "formation_energy_in_r2scan_ev": 1.71, "bonds_of_the_added_H": "O at 1.00, La at 2.49 Å", "atoms_with_most_spin": [{"atom": "H111", "spin": 0.34}, {"atom": "La27", "spin": 0.13, "from_the_added_atom_angstrom": 2.9, "bonds": "O at 2.29, O at 2.41, O at 2.41, O at 2.42, O at 2.72, O at 3.03, O at 3.14 Å"}], "other_minima": [{"uncorrected_energy_over_this_in_hse06_ev": -0.31, "unpaired_electrons": 1, "carriers": "some trapped elsewhere in the film"}], "unpaired_electrons_tried_in_either_method": [1], "starts": {"HSE06": 2, "r²SCAN": 24}, "largest_force_ev_per_angstrom": 0.01, "relaxed_positions_of_atoms_that_moved_over_0.15_angstrom": {"La34": [1.32, 5.74, 10.09], "O105": [4.45, 12.56, 12.01], "O107": [1.46, 2.05, 6.93], "H111": [2.44, 3.38, 10.46]}}, {"charge": "−1", "unpaired_electrons": 0, "lowest_of_the_charges_tried_at_fermi_levels": "above 3.37 eV", "formation_energy_in_hse06_ev": 3.64, "formation_energy_in_r2scan_ev": 2.87, "correction_included_in_hse06_ev": 0.07, "bonds_of_the_added_H": "Hf at 2.33, La at 2.44, La at 2.48, Hf at 2.50 Å", "other_minima": [{"uncorrected_energy_over_this_in_hse06_ev": 0.13, "unpaired_electrons": 0}], "unpaired_electrons_tried_in_either_method": [0], "starts": {"HSE06": 2, "r²SCAN": 19}, "largest_force_ev_per_angstrom": 0.042, "relaxed_positions_of_atoms_that_moved_over_0.15_angstrom": {"La32": [2.82, 1.27, 10.05], "La33": [2.58, 8.39, 4.19], "La35": [-1.18, 3.13, 4.61], "La40": [11.28, -0.22, 3.32], "O42": [1.63, 3.32, 9.52], "O49": [0.92, 5.15, 7.59], "O62": [1.84, 10.11, 2.71], "O71": [5.34, 4.01, 1.35], "O79": [1.52, 0.87, 0.9], "O92": [1.74, 11.46, 5.64], "O97": [2.94, 3.01, 2.22], "O101": [0.6, 1.87, 3.43], "O105": [4.57, 12.49, 12.03], "O107": [1.22, 2.22, 6.67], "H111": [3.82, 3.08, 11.41]}}]}